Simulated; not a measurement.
{"fragment": "CH2CH", "formula": "C2H3", "face": "tetragonal WSi₂(112)", "about": "Part of a network of reactions for the thermal atomic layer deposition of WSi2 on itself. The slab was cut from the crystal at rev-vdW-DF2's lattice (a = 3.226, c = 7.858 Å), and is 8.4 Å thick, with its lowest 57% of atoms held and Si outermost. In rev-vdW-DF2 it had the lowest surface energy of 19 endings of 9 low-index faces that aren't polar, each in its smallest cell, at chemical potentials midway between those of the film's equilibria with its two neighbouring solids. In rev-vdW-DF2's tests of this slab with Cl, CO and an adatom, a finer k-mesh than the energies' moved an energy of adsorption by up to 0.005 eV (0.3%), a wider cell (where the site was the same) by 0.04 eV (2.4%), and more held layers by 0.09 eV (5.5%), where the percentages are of those energies' mean size. Its outer atoms shift off their symmetric places, in patterns that lie within 0.02 eV a cell of one another. The film is taken to be this form of the crystal, though it may grow in another, or be amorphous.", "method": "Plane-wave PAW DFT. rev-vdW-DF2 made the structures and vibrations, from starts that learned potentials proposed, and r²SCAN+rVV10, optB88-vdW and RPBE are single points on those structures. optB88-vdW is close kin to rev-vdW-DF2, so their agreement shows little, and RPBE has no dispersion, so it binds large fragments too weakly. A star marks what is adsorbed. Each fragment is alone in its cell on a clean face, where a film that grows is crowded and rough. Energies are electronic, with no zero-point energy unless they say so. The slab is W24Si60, with its lowest 48 atoms held, in a cell of 1.24 nm² by 25 Å, with a dipole correction. Its k-mesh is 2×2 shifted for structures and 3×3 for energies, which are extrapolated from a Gaussian smearing of 0.2 eV. Each energy had a search for lower electronic states. rev-vdW-DF2's also tested for a magnet, and the other methods have spin only where it found one. Free molecules and solids were relaxed in rev-vdW-DF2 too, in cells and meshes of their own, and each method has one cutoff for them and the slab. Atoms count as bonded within 1.22 times the sum of their covalent radii plus 0.1 Å, and hollows of different stacking aren't told apart. Wavenumbers are with the slab held still, so by the reduced mass the stretch of a bond to one of its atoms is too low, by up to about half where that atom is much the lighter.", "search": "The learned potential PET-MAD relaxed 40 starts, which were made by docking it at random sites. It then tried 16 changes to the lowest. Another learned potential relaxed 96 more starts. DFT relaxed 4 of the proposed structures.", "known_errors": ["Against 9 binding energies of H, O and small molecules on Ru, Rh and Ir, derived from measurements, the mean absolute error was 0.33 eV (29% of the mean size) in rev-vdW-DF2, 0.49 (43%) in r²SCAN+rVV10, 0.33 (29%) in optB88-vdW and 0.29 (25%) in RPBE. In rev-vdW-DF2, all of them were too strong. RPBE's error is mostly that of NH₃ and two alkanes, which it binds too weakly or not at all. In rev-vdW-DF2, 7 differences between them of over 0.2 eV (0.61 on average) were 25% off, and 100% had the right sign. So rev-vdW-DF2 missed our pass mark (0.2 eV and 25%, with differences under 50% off and 85% right in sign). Trends between faces are barely tested. No measured case had a halogen, a precursor or a large ligand, or was on Mo or a compound.", "A random 75 early fragments were searched again, about three times as hard and from another seed. In rev-vdW-DF2 that found a state over 0.1 eV lower (3% of a mean formation energy) in 6 of them, by at most 0.8 eV. The larger ones among them had had about 50 to 65 starts on PET-MAD, where later ones have 112."], "formation_energy_eV": {"reaction": "2 CH4(g) → CH2CH* + 2.5 H2(g)", "rev-vdW-DF2": 1.65, "r²SCAN+rVV10": 1.79, "optB88-vdW": 1.64, "RPBE": 2.33, "range": "0.69 eV, 37% of their mean size (0.15 eV without RPBE)", "signs": "agree"}, "in_rev-vdW-DF2": {"bonded": "C to 2 Si; C to 1 Si", "bonds_to_the_slab_Å": {"C1–Si(s)": [1.92, 1.95], "C3–Si(s)": [1.98]}, "own_bonds_Å": {"C1–H2": 1.11, "C1–C3": 1.52, "C3–H4": 1.1, "C3–H5": 1.1}, "bader_charge_e": -1.73, "bader_charges_e": {"C1": -1.25, "H2": 0.04, "C3": -0.57, "H4": 0.02, "H5": 0.02}, "work_function_eV": {"clean": 4.63, "with_it": 4.31}, "largest_move_of_a_slab_atom_Å": 0.37, "poses_and_their_eV_above_it_on_the_structures_mesh": [["C to 1 Si", 0.0], ["C to 2 Si; C to 1 Si", 0.0], ["C to 1 Si", 0.05], ["C to 1 Si and 1 W; C to 1 Si", 0.09]], "structure_Å": "C1 0.00 0.00 1.13; H2 -0.81 -0.25 1.83; C3 1.39 -0.40 1.61; H4 1.33 -0.99 2.54; H5 2.07 0.45 1.78; Si(s) -0.55 -1.01 -0.41; Si(s) -0.67 1.51 0.09; Si(s) 2.18 -1.39 0.09"}, "run_times": ["a search for a fragment's poses with the learned potential PET-MAD (89 atoms): 178 s on 16 vCPUs (AMD EPYC).", "relaxations with a learned potential, and not DFT (89 atoms): 16 s on one shared H100.", "rev-vdW-DF2 relaxation of a slab, 5 runs (84 to 89 atoms): 26 to 93 s each on 16 vCPUs (AMD EPYC, Intel Xeon).", "rev-vdW-DF2 single point on a slab, with a search for lower electronic states, 4 runs (84 to 89 atoms): 16 to 367 s each on 16 vCPUs (AMD EPYC, Intel Xeon).", "r²SCAN+rVV10 single point on a slab, with a search for lower electronic states, 2 runs (84 to 89 atoms): 82 to 126 s each on 16 vCPUs (AMD EPYC).", "optB88-vdW single point on a slab, with a search for lower electronic states, 2 runs (84 to 89 atoms): 29 to 194 s each on 16 vCPUs (AMD EPYC, Intel Xeon).", "RPBE single point on a slab, with a search for lower electronic states, 2 runs (84 to 89 atoms): 19 to 101 s each on 16 vCPUs (AMD EPYC, Intel Xeon).", "rev-vdW-DF2 force constants of an adsorbate by finite differences in the DFT code (89 atoms): 1,323 s on 16 vCPUs (Intel Xeon)."]}